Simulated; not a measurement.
{"formula": "NaBaPdH3", "space_group": "P6_3/mmc", "property": "relaxed structure and formation energy", "method": {"name": "r²SCAN", "program": "our DFT code", "known_error": "On compounds other than oxides and halides in our tests, it missed measured formation enthalpies by 0.06 eV per atom and volumes by 1.6% on average. Its competing phases and elements may have used any of our builds. Put on one zero, their energies agreed within 0.13 meV per atom in nine of ten, but about one magnetic run in fifty ended in another state."}, "notes": ["A learned potential took the relaxation's first steps, and DFT finished it. No distortion of lower symmetry was looked for, except any that an order of spins or orbitals brings, so the crystal may be unstable against one.", "The hull is built from a list of measured and predicted phases of these elements, in the same method. Most of those were relaxed by a learned potential and then loosely by DFT, which in a few left the potential's cell as it was.", "In our tests the cohesive energies of 22 transition metals missed by 0.4 eV per atom on average, and a compound carries its elements' errors in proportion.", "The formation energy leaves out zero-point energy, which matters with so much hydrogen.", "The formation energy is relative to bcc Na, bcc Ba, fcc Pd (ferromagnetic in r²SCAN, unlike the real metal; the moments lower that metal by about 10 meV per Pd atom) and H₂ molecules.", "Our list of phases has no other structure of this formula, so none was compared.", "The gap in r²SCAN is typically 20 to 30% too narrow, by our tests."], "values": {"formation_energy_eV_per_atom": -0.508, "energy_above_hull_meV_per_atom": 0, "cohesive_energy_eV_per_atom": 2.88, "band_gap_eV": 1.84, "gap_is_direct": false, "least_direct_gap_eV": 2.21, "density_g_per_cm3": 4.64, "volume_Å3_per_atom": 16.08, "magnetic_order": "none", "dimensions_of_bonding": 3, "is_polar": false, "nearest_neighbours_Å": {"Pd–H": 1.73, "Na–H": 2.33, "Ba–Pd": 3.03}, "neighbours": {"Na": "6 H at 2.33 Å [NaH₆ octahedron, angles 82 to 98°]", "Ba": "2 Pd at 3.03 Å (Pd–Ba–Pd 180°) and 6 H at 3.03 Å", "Pd": "3 H at 1.73 Å and 2 Ba at 3.03 Å (Ba–Pd–Ba 180°) [PdH₃ trigonal plane]", "H": "1 Pd at 1.73 Å, 2 Na at 2.33 Å and 2 Ba at 3.03 Å"}, "shortest_distances_of_other_pairs_Å": {"Na–Na": 3.03, "Na–Ba": 3.82, "Na–Pd": 3.82}, "lowest_mixture_of_other_formulas": [{"formula": "Ba2PdH4", "space_group": "Pnma", "share_of_atoms": 0.583, "formation_energy_eV_per_atom": -0.629, "structure_is_from": "the Materials Project"}, {"formula": "Na2PdH2", "space_group": "I4/mmm", "share_of_atoms": 0.417, "formation_energy_eV_per_atom": -0.32, "structure_is_from": "the Materials Project"}], "energy_above_that_mixture_meV_per_atom": -8}, "structure": {"cell": {"a": 6.066, "c": 6.055}, "sites": [["Na", "2a", 0, 0, 0], ["Ba", "2c", "1/3", "2/3", 0.25], ["Pd", "2d", "1/3", "2/3", 0.75], ["H", "6h", 0.8312, 0.6624, 0.25]], "relaxed_in": "r²SCAN", "before_relaxation": {"source": "a calculated one from the Materials Project", "space_group": "P6_3/mmc", "cell": {"a": 6.09, "c": 6.21}, "sites": [["Na", "2a", 0, 0, 0], ["Ba", "2c", "1/3", "2/3", 0.25], ["Pd", "2d", "1/3", "2/3", 0.75], ["H", "6h", 0.8319, 0.6638, 0.25]]}}, "measured": ["Measured at 150 K: a = 6.048 Å and c = 6.061 Å (Inorganic Chemistry, 1998; COD 6000621). The relaxed volume is 0.5% larger. In the measured cell, the relaxed fractional coordinates put every atom but H within 0.01 Å of its measured place, and every H within 0.14 Å. A measured place of H is often rough, above all where it was found with X-rays, which hardly see H and put it too near the atom that it is bonded to."], "repeats": [{"of": "relaxation and ground state", "report": ["VASP relaxed NaBaPdH₃ again in r²SCAN, from our DFT code's structure but with its own starting spins, with VASP's own PAW files and energies of the elements. Our DFT code's values are in brackets.", "It has space group P6_3/mmc, with a = 6.063 Å (6.066 Å), c = 6.034 Å (6.055 Å), and no atom shifted by more than 0.002 Å within the cell.", "Formation energy: −0.513 eV per atom (−0.508).", "Volume: 16.01 Å³ per atom (16.08).", "Gap: 1.86 eV (1.84)."], "run_times": {"this_calculation": ["The learned potential PET-OMat, finite-difference Hessian to precondition DFT's relaxation (12 atoms): 9 s on 4 vCPUs (AMD EPYC)."]}}], "notes_on_the_results": {"notes": ["Through its 6 H, Na shares faces with 2 Na, edges with 6 Ba, and corners with 6 Pd. Through its 6 H, Ba shares edges with 6 Na and 3 Pd, and corners with 6 Ba (Ba–H–Ba 179°). Through its 3 H, Pd shares edges with 3 Ba, and corners with 6 Na.", "The relaxed crystal is itself among the listed phases, one from the Materials Project, and the Materials Project or the COD lists a sample in its space group.", "No moments survive from a start with parallel spins.", "The band gap is indirect, from M to a point near k = (0.49, 0, 0.44). The least direct gap lies at a point near k = (0.49, 0, 0.39). Here k is in the reciprocal axes of the conventional cell."]}, "run_times": {"relaxation_and_ground_state": ["Our DFT code, r²SCAN single point, 2 runs (12 atoms): 11 s (4×4×4 k-mesh, spin-polarised) and 13 s (6×6×6 k-mesh) on 4 vCPUs (AMD EPYC).", "Our DFT code, r²SCAN relaxation (12 atoms, 4×4×4 k-mesh, 6 steps): 15 s on 4 vCPUs (AMD EPYC).", "Our DFT code, r²SCAN single point with band energies, 3 runs (12 atoms, 4×4×4 k-mesh): from 9 s (bands at 50 k-points) to 11 s (bands at 57 k-points) on 4 vCPUs (AMD EPYC), summing to 29 s.", "Together these used 4.5 vCPU-minutes."]}}